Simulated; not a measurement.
{"conductor": "NiAl (CsCl type)", "space_group": "Pm-3m (221)", "shape": "a free-standing (110) film", "atoms_in_the_bare_cut's_repeat": "Al9Ni9", "cover_on_the_upper_face": "F", "nominal_thickness_nm_at_r²SCAN's_lattice": 1.82, "series": ["The (110) films of NiAl (CsCl type), with F on the upper face", "Covers on the 1.82 nm (110) film of NiAl (CsCl type)"], "about": "The ballistic conductance counts the channels that are open along the current, with the atoms at rest. It's the most that this perfect periodic structure could pass, with ideal contacts, and isn't a resistivity: a real line conducts far less once it's longer than a mean free path, and roughness can scatter its surface's states most.", "method": "Plane-wave PAW DFT in VASP, in r²SCAN, PBEsol and RPBE, at 450 eV, with the datasets F, Al and Ni, about 13 Å of vacuum and no dipole correction. The structure is r²SCAN's, and in PBEsol and RPBE it's scaled evenly to that method's own bulk volume, without being relaxed again. The self-consistent run, which gives the work function, has a Gaussian smearing of 0.06 eV, and k-points that span 60 Å or more. In its fixed potential we took the bands and their slopes at 192 k-points in r²SCAN. Our own script then continued each level linearly across its cell of that mesh, found the chemical potential at 300 K, and averaged the number of open channels over the electrons' energies. The bulk's values are calculated likewise, along the same direction. The nominal thickness is that of a layer that holds the conductor's atoms at the bulk's mean volume for an atom. The adsorption energy is over the bare film and half of a molecule of F2, at 0 K and with no zero-point energy, so a negative one binds. 1 fΩ m² is 10⁻¹⁵ Ω m², and one quantum is 77.5 µS.", "structure_found_by": "It's a flat cut through the crystal. It keeps r²SCAN's bulk lattice along its plane, in the shortest repeat. PBEsol relaxed all its atoms, both as cut and from a shaken start with no symmetry. The shaken one ended no lower, to within 7 meV, so r²SCAN then relaxed the other. Longer repeats and other packings weren't searched, so it needn't be the lowest form, and a real film might reconstruct or break up. One F atom in each repeat was then set on the upper face at 6 places in turn, and the whole film was shaken and relaxed in PBEsol. Those ended up to 0.17 eV apart, and r²SCAN relaxed the lowest, in any symmetry that it nearly had and that cost it no energy. It did the same for the next that was over 0.02 eV higher, and this is the lower of the two. Other coverages, other orders and starts beneath the face weren't tried. The cover has one atom in each repeat of the bare film, or 8.6 per nm². It's perfectly ordered, so it changes the bands but scatters nothing. Its atoms lie 2.9 Å apart, in rows that are 4.0 Å apart and run at 0° to [001] and 90° to [1-10]. r²SCAN's relaxation has 0.1 eV of smearing, and k-points that span 40 Å or more. With those it also tried a start with parallel moments and one with mixed signs. No moment of 0.1 μB stayed that lowers the cell by 3 meV, so the final runs start with no spin.", "tests": "Our sums gave free electrons' exact conductance within 1% in one, two and three dimensions, but they can miscount at a node or a small gap, usually upwards, unless the mesh there is very fine. Several metals' bulk conductances are within about 1% of those that a second code, our DFT code, gave by another method, and CoSi's and CuAl2's within 3%. A finer mesh moved most tested bulks' by at most about 1%. In seven films, of Cu, Ru, Mo, NiAl, MoP, CoSi and NbAs, a cutoff of 600 eV, 5 Å more vacuum, denser k-points or a finer mesh for the bands moved r²SCAN's conductance by at most 1.1%, its excess energy by 0.4% and its work function by 0.03 eV (0.7%). ", "lab_check": "The conductance hasn't been checked against measurements. The work functions missed our check, on 24 clean faces of ten elements, in films of 1.5 nm or more, against Derry, Kern and Worth's recommended values (as arXiv:1902.07811 quotes them). On average r²SCAN's were 0.28 eV (5.9%) off, PBEsol's 0.20 eV (4.2%) and RPBE's 0.41 eV (8.7%), mostly too low, where our mark was 5%. Their changes between faces were 38 to 43% off, against a mark of 35%, though about 89% had the right sign.", "results": {"r²SCAN": {"ballistic_conductance_along": {"[001]": {"in_quanta_of_2e2_over_h_per_nm_of_width": 20.4, "per_area_of_the_cross_section_per_fOhm_m2": 0.866, "the_bulk's_per_fOhm_m2": 0.988, "over_the_bulk's": 0.877, "over_the_bare_film's": 0.888, "quanta_with_the_chemical_potential_shifted_by_eV": {"-0.2": 19.3, "-0.1": 20.6, "+0.1": 20.7, "+0.2": 20.0}, "conductivity_over_the_bulk's_if_all_states_had_one_lifetime": 0.659}, "[1-10]": {"in_quanta_of_2e2_over_h_per_nm_of_width": 19.7, "per_area_of_the_cross_section_per_fOhm_m2": 0.839, "the_bulk's_per_fOhm_m2": 1.03, "over_the_bulk's": 0.816, "over_the_bare_film's": 0.937, "quanta_with_the_chemical_potential_shifted_by_eV": {"-0.2": 20.4, "-0.1": 19.7, "+0.1": 19.1, "+0.2": 18.3}, "conductivity_over_the_bulk's_if_all_states_had_one_lifetime": 0.656}}, "density_of_states_at_the_chemical_potential_per_eV_and_atom_of_the_conductor": 0.432, "the_bulk's_density_of_states": 0.391, "mean_of_the_two_faces'_work_functions_eV": 4.99, "adsorption_energy_eV_per_atom": -3.86}, "PBEsol": {"lengths_scaled_by": 1.0003, "ballistic_conductance_along": {"[001]": {"in_quanta_of_2e2_over_h_per_nm_of_width": 20.7, "per_area_of_the_cross_section_per_fOhm_m2": 0.879, "the_bulk's_per_fOhm_m2": 0.995, "over_the_bulk's": 0.884, "over_the_bare_film's": 0.876, "quanta_with_the_chemical_potential_shifted_by_eV": {"-0.2": 19.5, "-0.1": 20.8, "+0.1": 21.0, "+0.2": 20.2}, "conductivity_over_the_bulk's_if_all_states_had_one_lifetime": 0.671}, "[1-10]": {"in_quanta_of_2e2_over_h_per_nm_of_width": 20.0, "per_area_of_the_cross_section_per_fOhm_m2": 0.849, "the_bulk's_per_fOhm_m2": 1.03, "over_the_bulk's": 0.823, "over_the_bare_film's": 0.938, "quanta_with_the_chemical_potential_shifted_by_eV": {"-0.2": 20.6, "-0.1": 19.9, "+0.1": 19.1, "+0.2": 18.6}, "conductivity_over_the_bulk's_if_all_states_had_one_lifetime": 0.665}}, "density_of_states_at_the_chemical_potential_per_eV_and_atom_of_the_conductor": 0.445, "the_bulk's_density_of_states": 0.401, "mean_of_the_two_faces'_work_functions_eV": 5.02, "adsorption_energy_eV_per_atom": -3.7}, "RPBE": {"lengths_scaled_by": 1.0186, "ballistic_conductance_along": {"[001]": {"in_quanta_of_2e2_over_h_per_nm_of_width": 20.3, "per_area_of_the_cross_section_per_fOhm_m2": 0.849, "the_bulk's_per_fOhm_m2": 0.966, "over_the_bulk's": 0.879, "over_the_bare_film's": 0.875, "quanta_with_the_chemical_potential_shifted_by_eV": {"-0.2": 18.9, "-0.1": 20.3, "+0.1": 20.5, "+0.2": 19.8}, "conductivity_over_the_bulk's_if_all_states_had_one_lifetime": 0.676}, "[1-10]": {"in_quanta_of_2e2_over_h_per_nm_of_width": 20.1, "per_area_of_the_cross_section_per_fOhm_m2": 0.84, "the_bulk's_per_fOhm_m2": 0.997, "over_the_bulk's": 0.843, "over_the_bare_film's": 0.943, "quanta_with_the_chemical_potential_shifted_by_eV": {"-0.2": 19.7, "-0.1": 20.1, "+0.1": 19.6, "+0.2": 19.3}, "conductivity_over_the_bulk's_if_all_states_had_one_lifetime": 0.708}}, "density_of_states_at_the_chemical_potential_per_eV_and_atom_of_the_conductor": 0.467, "the_bulk's_density_of_states": 0.425, "mean_of_the_two_faces'_work_functions_eV": 4.88, "adsorption_energy_eV_per_atom": -3.45}}, "agreement_on_the_conductance_per_area": {"[001]": {"range_across_methods_as_percent_of_their_mean": 3, "it_is": "below the bulk's in every method"}, "[1-10]": {"range_across_methods_as_percent_of_their_mean": 1, "it_is": "below the bulk's in every method"}}, "inside_the_film": {"about": "In r²SCAN. The shares of the conductance along [001] weigh each state by its projections on the atoms' spheres, which favour d orbitals.", "layers": 9, "spacings_of_the_top_layers_in_the_bulk_and_here_A": [[2.023, 2.048], [2.023, 2.025], [2.023, 2.027]], "the_cover": {"atoms_per_nm2": 8.6, "height_over_the_conductor's_highest_atom_A": 1.26, "bonds_within_1.25_times_its_shortest_A": {"Al": [1.9, 1.9]}, "percent_of_the_conductance": 1.0}, "percent_of_the_conductance_by_layer_from_the_top": [["AlNi", 12.0], ["AlNi", 10.6], ["AlNi", 9.7], ["AlNi", 10.1], ["AlNi", 10.1], ["AlNi", 10.6], ["AlNi", 11.6], ["AlNi", 11.3], ["AlNi", 13.0]]}, "structure_in_r²SCAN": {"repeat_A": [[2.8616, 0.0, 0.0], [0.0, 4.0469, 0.0]], "currents'_directions": {"[001]": [1.0, 0.0, 0.0], "[1-10]": [0.0, 1.0, 0.0]}, "atoms_A": [["Al", 1.44, 2.031, 7.405], ["Ni", 0.009, 0.008, 7.576], ["Al", 1.44, 0.008, 9.489], ["Ni", 0.009, 2.031, 9.519], ["Al", 1.44, 2.031, 11.526], ["Ni", 0.009, 0.008, 11.506], ["Al", 1.44, 0.008, 13.54], ["Ni", 0.009, 2.031, 13.548], ["Al", 1.44, 2.031, 15.571], ["Ni", 0.009, 0.008, 15.563], ["Al", 1.44, 0.008, 17.582], ["Ni", 0.009, 2.031, 17.6], ["Al", 1.44, 2.031, 19.634], ["Ni", 0.009, 0.008, 19.602], ["Al", 1.44, 0.008, 21.569], ["Ni", 0.009, 2.031, 21.717], ["Al", 1.44, 2.031, 23.977], ["Ni", 0.009, 0.008, 23.404], ["F", 0.009, 2.031, 25.232]]}, "run_times": ["r²SCAN relaxation of a bulk crystal, in VASP, 2 runs (2 atoms): 11 to 27 s each on 16 vCPUs (AMD EPYC).", "r²SCAN bands of a bulk crystal, in VASP (2 atoms): 209 s on 16 vCPUs (AMD EPYC).", "PBEsol relaxation of a bulk crystal, in VASP, 2 runs (2 atoms): 7 to 8 s each on 16 vCPUs (AMD EPYC).", "PBEsol bands of a bulk crystal, in VASP (2 atoms): 84 s on 16 vCPUs (AMD EPYC).", "RPBE relaxation of a bulk crystal, in VASP, 2 runs (2 atoms): 8 to 10 s each on 16 vCPUs (AMD EPYC).", "RPBE bands of a bulk crystal, in VASP (2 atoms): 85 s on 16 vCPUs (AMD EPYC).", "PBEsol relaxation of a film, in VASP, 10 runs (18 to 19 atoms): 110 to 2,121 s each on 16 vCPUs (AMD EPYC, Intel Xeon).", "r²SCAN relaxation of a film, in VASP, 3 runs (18 to 19 atoms): 499 to 2,584 s each on 16 vCPUs (AMD EPYC).", "r²SCAN single point of a film, in VASP, 7 runs (18 to 19 atoms): 466 to 1,208 s each on 16 vCPUs (AMD EPYC, Intel Xeon).", "r²SCAN bands of a film, in VASP, 2 runs (18 to 19 atoms): 1,580 to 1,669 s each on 16 vCPUs (AMD EPYC, Intel Xeon).", "r²SCAN single point of a bulk crystal, in VASP (2 atoms): 75 s on 16 vCPUs (AMD EPYC).", "PBEsol bands of a film, in VASP, 2 runs (18 to 19 atoms): 931 to 1,064 s each on 16 vCPUs (AMD EPYC).", "PBEsol single point of a bulk crystal, in VASP (2 atoms): 38 s on 16 vCPUs (AMD EPYC).", "RPBE bands of a film, in VASP, 2 runs (18 to 19 atoms): 735 to 773 s each on 16 vCPUs (AMD EPYC, Intel Xeon).", "RPBE single point of a bulk crystal, in VASP (2 atoms): 42 s on 16 vCPUs (AMD EPYC).", "PBEsol relaxation of a film, in VASP, which ended unfinished, 5 runs (19 atoms): 1,726 to 2,861 s each on 16 vCPUs (AMD EPYC, Intel Xeon).", "r²SCAN relaxation of a molecule, in VASP, 2 runs (2 atoms): 22 to 31 s each on 16 vCPUs (AMD EPYC).", "r²SCAN single point of a molecule, in VASP (2 atoms): 42 s on 16 vCPUs (AMD EPYC).", "PBEsol single point of a film, in VASP (18 atoms): 337 s on 16 vCPUs (Intel Xeon).", "PBEsol relaxation of a molecule, in VASP, 2 runs (2 atoms): 6 to 47 s each on 16 vCPUs (AMD EPYC).", "PBEsol single point of a molecule, in VASP (2 atoms): 12 s on 16 vCPUs (AMD EPYC).", "RPBE single point of a film, in VASP (18 atoms): 287 s on 16 vCPUs (Intel Xeon).", "RPBE relaxation of a molecule, in VASP, 2 runs (2 atoms): 8 to 17 s each on 16 vCPUs (AMD EPYC).", "RPBE single point of a molecule, in VASP (2 atoms): 12 s on 16 vCPUs (AMD EPYC)."]}